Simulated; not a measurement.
{"formula": "CuScS2", "space_group": "P3m1", "property": "Seebeck coefficient against doping and temperature", "of": {"carriers": "holes"}, "method": {"name": "Boltzmann equation at a constant relaxation time, on HSE06's bands with spin–orbit coupling, as our own script fitted them to its levels and r²SCAN's", "program": "The DFT code and BoltzTraP2 26.3.1"}, "notes": ["BoltzTraP2 interpolated the bands from 277 k-points that symmetry leaves distinct, and misses further points near the edges by about 2 meV.", "Each mass is that of one parabolic band with as many holes and the same conductivity or Seebeck coefficient.", "The values without an axis are for grains of all orientations side by side.", "While one sign of carrier conducts, the coefficient depends on how the relaxation time changes with energy, and not on its length. The second set of values has scattering in proportion to the density of states, which in doped crystals missed measurements by more, nearly always falling short, and sometimes had the wrong sign.", "Doping only moves the Fermi level in the static crystal's bands, which is crude at 10²¹ per cm³. Phonon drag and polarons are left out, and whether the crystal can be so doped or so heated isn't calculated.", "The remaining notes are on the crystal's structure and ground state.", "r²SCAN puts Cu's and Ag's filled d levels too high, so such a compound's gap is typically 0.6 to 1.1 eV too narrow, and can close."], "caution": "Some of these results are doubtful; see the notes after them.", "structure": {"cell": {"a": 3.735, "c": 5.997}, "sites": [["Cu", "1a", 0, 0, 0], ["Sc", "1b", "1/3", "2/3", 0.3989], ["S", "1a", 0, 0, 0.6232], ["S", "1c", "2/3", "1/3", 0.1401]], "relaxed_in": "r²SCAN", "starting_structure": "a measured one from the Crystallography Open Database"}, "values": {"net_doping_per_cm3": [1e+18, 1e+19, 1e+20, 1e+21], "seebeck_coefficient_microvolt_per_K": {"300 K": [586, 389, 199, 54], "600 K": [669, 470, 274, 102], "900 K": [717, 519, 322, 140]}, "seebeck_coefficient_with_scattering_by_density_of_states_microvolt_per_K": {"300 K": [524, 330, 163, 35], "600 K": [626, 429, 237, 71], "900 K": [675, 476, 281, 101]}, "seebeck_coefficient_by_axis_microvolt_per_K": {"a": {"300 K": [578, 382, 201, 61], "600 K": [679, 481, 286, 112], "900 K": [731, 533, 336, 151]}, "c": {"300 K": [596, 397, 198, 44], "600 K": [658, 459, 262, 87], "900 K": [700, 502, 305, 123]}}, "conductivity_over_relaxation_time_1e18_per_ohm_m_s": {"300 K": [0.033, 0.33, 3.3, 34], "600 K": [0.033, 0.33, 3.3, 34], "900 K": [0.033, 0.33, 3.3, 33]}, "conductivity_over_relaxation_time_by_axis_1e18_per_ohm_m_s": {"a": {"300 K": [0.025, 0.25, 2.4, 29], "600 K": [0.026, 0.26, 2.6, 29], "900 K": [0.027, 0.27, 2.8, 30]}, "c": {"300 K": [0.048, 0.49, 5.1, 43], "600 K": [0.048, 0.48, 4.8, 42], "900 K": [0.045, 0.45, 4.5, 40]}}, "undoped_seebeck_coefficient_microvolt_per_K": {"900 K": 73}, "undoped_seebeck_coefficient_with_scattering_by_density_of_states_microvolt_per_K": {"900 K": 307}, "undoped_seebeck_coefficient_by_axis_microvolt_per_K": {"a": {"900 K": -192}, "c": {"900 K": 632}}, "undoped_conductivity_over_relaxation_time_1e18_per_ohm_m_s": {"900 K": 0.00013}, "undoped_conductivity_over_relaxation_time_by_axis_1e18_per_ohm_m_s": {"a": {"900 K": 0.00013}, "c": {"900 K": 0.00012}}, "undoped_carriers_of_each_sign_per_cm3": {"900 K": 2100000000000000.0}, "fermi_level_below_the_valence_band_top_eV": {"300 K": [-0.1, -0.04, 0.03, 0.19], "600 K": [-0.27, -0.15, -0.02, 0.18], "900 K": [-0.45, -0.27, -0.08, 0.16]}, "conductivity_mass_in_electron_masses": {"300 K": [0.86, 0.86, 0.85, 0.83], "600 K": [0.85, 0.85, 0.84, 0.84], "900 K": [0.85, 0.85, 0.85, 0.85]}, "seebeck_mass_in_electron_masses": {"300 K": [2.1, 2.1, 2.1, 1.8], "600 K": [1.9, 1.9, 1.9, 1.8], "900 K": [1.9, 1.9, 1.9, 1.8]}, "highest_power_factor_over_relaxation_time_1e10_W_per_m_K2_s": {"300 K": 14, "600 K": 36, "900 K": 64}, "doping_at_that_power_factor_per_cm3": {"300 K": 2e+20, "600 K": 5e+20, "900 K": 1e+21}, "seebeck_coefficient_at_that_power_factor_microvolt_per_K": {"300 K": 149, "600 K": 141, "900 K": 140}, "gap_of_these_bands_eV": 1.89}, "ground_state": {"method": "r²SCAN", "program": "dft", "energy_above_hull_meV_per_atom": 0, "magnetic_order": "none"}, "notes_on_the_results": {"notes": ["The bands are r²SCAN's, corrected by a fit to HSE06's own levels at 86 k-points. Near the edges the fit misses a point that is left out of it by about 10 meV, on average.", "The bands have a gap of 1.89 eV, against a gap of 1.07 eV in r²SCAN with spin–orbit coupling.", "Within 0.3 eV of their top, the valence bands have maxima at Γ (one valley, shared by 2 bands) and at Γ (one valley, 0.10 eV lower).", "The undoped values hang on the gap, and the coefficient above all on the assumption that electrons and holes have the same relaxation time. At 900 K they hold only for a perfect crystal, since a real one's defects can outnumber so few carriers. At 900 K the coefficient can be tens of μV/K off, since the sums count no state over 18 kT from the Fermi level. At 300 and 600 K the gap is too wide for the sums to give them.", "The highest power factor is sought among the dopings of 10¹⁷ to 10²¹ per cm³ that give the coefficient the carriers' own sign, and leave the Fermi level within 0.5 eV of the gap. At 900 K it is still rising at one of those limits."], "on_the_method": {"known_error": "In our only tests with gaps over 1 eV in r²SCAN, on three oxides and TiCoSb, whose gaps reach 2.2 eV, it fell short of all 14 measured coefficients, typically by a third."}}, "run_times": {"this_property": ["r²SCAN+SOC single point with band energies, 5 runs (4 atoms, 144 k-points): from 10 s (bands at 8 k-points) to 21 s (bands at 80 k-points) on 4 vCPUs (AMD EPYC), summing to 71 s.", "r²SCAN+SOC single point with band energies (4 atoms, 144 k-points, bands at 158 k-points): 12 s on 16 vCPUs (AMD EPYC).", "Gaussian-process model of a hybrid's correction to the bands, 4 runs: 1 to 2 s each on 4 vCPUs (AMD EPYC), summing to 7 s.", "HSE06+SOC single point with band energies, 3 runs (4 atoms, 144 k-points, light settings): from 77 s (bands at 19 k-points) to 86 s (bands at 24 k-points) on 16 vCPUs (AMD EPYC), summing to 4.1 min.", "BoltzTraP2, band interpolation and Boltzmann transport (4 atoms, 12 bands, 277 irreducible k-points): 12 s on 4 vCPUs (AMD EPYC).", "BoltzTraP2, band interpolation and search for valleys (4 atoms, 12 bands, 277 irreducible k-points): 7 s on 4 vCPUs (AMD EPYC).", "Together these used 76 vCPU-minutes."]}}